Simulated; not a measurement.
{"material": "amorphous Sb₃₄Ge₂₄As₁₁Te₃₁", "family": "selector and phase-change alloys", "design": {"base": "Sb", "second": "Te", "second_percent": 31, "third": "Ge", "third_percent": 24, "fourth": "As", "fourth_percent": 11}, "nominal_atomic_percent": {"As": 11.0, "Ge": 24.0, "Sb": 34.0, "Te": 31.0}, "method": "One cell of this glass, which learned potentials quenched from the melt and DFT then relaxed. One cell's values scatter about the glass's. The melts were cooled under a load, which was chosen to bring six trial glasses near their measured densities. So fast a quench leaves more disorder than a real glass has, and the composition may really crystallise or unmix. The cells were relaxed in r²SCAN+rVV10 at one k-point, without spin, first by VASP and then more tightly by our DFT code, which moved this cell's atoms by up to 0.51 Å. The density, the neighbours, the spectrum and HSE06's levels are our DFT code's, of the cells as it left them. The moduli, the formation energy and any dielectric constant are VASP's, of the cells as VASP had left them. A cell counts as relaxed if no force is over 0.15 eV/Å. A learned potential proposes how the ions follow a strain or a field, and directions in which it slides are pinned. That can leave one cell's modulus a fifth too high. The moduli are Voigt's averages, an upper bound. Neighbours are counted within 0.4 Å of the sum of their covalent radii but not across four-membered rings, and their means are over the atoms. The mean bond length averages each kind of bond's median. The formation energy is from the elements' crystals and molecules, whose runs had their own cutoff and k-meshes, with no correction. The electrons' responses are plain r²SCAN's. The spectrum is our DFT code's, of independent electrons on a 2×2×2 mesh, with the empty bands raised by HSE06's shift. Tauc's line is fitted where α is 100,000 to 400,000 per cm. The index is at 1550 nm, from that spectrum alone. The index leaves out the defects' absorption, below the Tauc gap or under 0.25 eV in r²SCAN. A nearly gapless cell's index can be a fifth from the others'. In plain r²SCAN this cell's gap is 0.29 eV at Γ, but it has none on the spectrum's mesh, so a gap at Γ overstates its band gap.", "check_against_measurements": {"summary": "Against measurements on chalcogenide films and glasses, this method's mean error, and its root-mean-square error in a change, were: density 3% low and 4% (32 cases, and 1 with no value); Young's modulus 14% low and 20% (32 cases); index 7% high and 11% (18 cases); dielectric constant κ 4% high and 24% (8 cases, and 2 with no value); Tauc gap 22% low and 29% (27 cases). Over amorphous materials of all sorts, they were 1% high and 2% for 50 bond lengths, and 1% high and 13% for 53 coordination numbers. Between like materials the Tauc gap did no better than predicting no change. There were too few cases to judge dielectric constant κ. No formation energy or thermal conductivity was compared. The check didn't have our DFT code's relaxation, spectra and levels, so the errors with those are untested.", "properties": {"density": {"bar": "met", "least_change_taken_as_resolved": "10%"}, "Young's modulus": {"bar": "missed, with an error in a change of 20%, against a bar of 13% and 44% for predicting no change", "least_change_taken_as_resolved": "22%"}, "refractive index": {"bar": "missed, with an error in a change of 11%, against a bar of 3.5% and 22% for predicting no change", "least_change_taken_as_resolved": "13%"}, "mean bond length": {"bar": "missed, with an error in a change of 2.7% among films, against a bar of 2% and 22% for predicting no change", "least_change_taken_as_resolved": "4%"}, "mean coordination number": {"bar": "missed, with an error in a change of 13% (15% among films), against a bar of 10% and 69% for predicting no change", "least_change_taken_as_resolved": "17%"}}, "failed": {"Tauc gap, between like materials": "an error in a change of 29%, against a bar of 9% and 24% for predicting no change"}}, "atoms_in_the_cell": {"As": 11, "Ge": 23, "Sb": 33, "Te": 30}, "density_g_per_cm3": 5.893, "youngs_modulus_gpa": null, "mean_coordination": 3.052, "mean_bond_length_angstrom": 2.746, "formation_energy_ev_per_atom": 0.094, "refractive_index": 5.808, "bulk_modulus_gpa": null, "shear_modulus_gpa": null, "hse06_gap_between_levels_at_gamma_ev": 0.41, "failures": ["It gave no response to a field. As VASP had left it, its gap in r²SCAN is under 0.25 eV, which is too narrow for a finite field."], "structure_from_the_learned_potential": {"cubic_cell_side_angstrom": 14.322, "positions_angstrom": {"As": [[1.574, 10.039, 12.189], [7.671, 0.057, 7.626], [7.84, 10.814, 7.413], [11.967, 12.159, 8.354], [11.3, 10.053, 2.915], [6.559, 1.583, 4.326], [11.376, 10.08, 5.369], [4.201, 10.587, 1.732], [10.327, 7.264, 0.463], [5.352, 1.912, 0.958], [4.395, 1.621, 3.189]], "Ge": [[5.676, 0.36, 6.232], [12.389, 0.156, 9.379], [4.539, 12.926, 2.709], [13.84, 6.668, 5.002], [5.238, 7.61, 1.79], [8.904, 10.537, 2.629], [11.023, 7.608, 2.796], [11.199, 3.74, 9.772], [5.628, 0.877, 10.884], [10.462, 8.234, 9.053], [9.906, 10.698, 8.799], [14.065, 9.011, 7.897], [10.034, 5.19, 11.711], [13.305, 10.531, 9.724], [3.714, 4.035, 3.375], [2.074, 5.035, 12.878], [7.017, 3.633, 5.608], [4.114, 3.786, 8.756], [1.666, 5.634, 5.874], [11.646, 3.272, 3.187], [13.593, 9.06, 5.483], [9.903, 7.679, 11.356], [0.717, 10.446, 4.023]], "Sb": [[6.458, 8.249, 8.263], [9.07, 12.825, 5.996], [7.68, 7.629, 0.032], [6.27, 13.775, 0.395], [10.984, 0.425, 13.424], [5.774, 5.675, 11.502], [2.282, 8.375, 7.537], [7.621, 12.627, 3.566], [1.28, 11.869, 10.276], [2.999, 1.289, 14.147], [8.501, 4.719, 3.716], [0.73, 7.718, 0.877], [8.647, 2.698, 7.502], [3.262, 9.739, 4.06], [12.721, 6.825, 8.738], [0.454, 14.041, 12.93], [13.387, 1.959, 14.182], [11.825, 5.203, 13.746], [8.996, 0.478, 2.298], [14.115, 10.405, 1.478], [13.294, 1.148, 2.691], [6.734, 12.37, 9.399], [13.202, 6.066, 2.482], [3.937, 9.463, 11.152], [11.194, 9.225, 13.173], [12.231, 12.682, 5.71], [4.56, 4.545, 6.059], [8.67, 6.614, 7.946], [0.437, 1.109, 10.388], [2.163, 11.554, 0.184], [3.442, 10.874, 8.627], [0.85, 1.908, 6.971], [9.348, 7.182, 4.998]], "Te": [[4.057, 6.889, 13.561], [7.306, 8.841, 3.798], [5.317, 7.207, 5.879], [7.352, 8.361, 11.559], [2.038, 13.953, 2.097], [10.119, 1.491, 4.674], [13.511, 3.527, 11.276], [1.118, 4.414, 8.295], [1.053, 3.304, 4.474], [6.878, 3.299, 9.607], [12.421, 12.531, 12.272], [0.746, 12.606, 5.492], [13.413, 7.531, 12.455], [10.291, 1.275, 10.522], [4.372, 13.059, 12.71], [2.672, 7.135, 3.147], [2.885, 7.059, 9.956], [7.838, 4.745, 13.228], [1.817, 3.767, 0.948], [7.604, 0.916, 12.623], [9.051, 11.924, 10.965], [12.297, 1.696, 7.217], [3.837, 1.22, 7.879], [11.872, 5.533, 6.299], [8.348, 10.56, 0.117], [3.868, 3.167, 11.73], [4.499, 12.485, 5.447], [10.166, 3.218, 0.929], [6.136, 5.076, 2.177], [11.486, 13.434, 1.81]]}}, "structure_relaxed_by_dft": {"cubic_cell_side_angstrom": 14.283, "positions_angstrom": {"As": [[2.085, 9.971, 12.024], [7.607, 0.151, 7.656], [7.6, 10.812, 7.583], [11.911, 11.923, 8.419], [11.474, 10.009, 2.958], [6.213, 1.854, 4.372], [11.38, 9.889, 5.387], [4.172, 10.503, 1.599], [10.364, 7.201, 0.407], [5.216, 1.921, 0.835], [4.166, 1.756, 3.067]], "Ge": [[5.586, 0.364, 6.274], [12.189, 0.006, 9.284], [4.588, 12.835, 2.606], [13.904, 6.594, 4.971], [4.998, 7.666, 1.729], [9.118, 10.7, 2.548], [11.156, 7.59, 2.731], [11.036, 3.56, 9.748], [5.761, 1.354, 10.943], [10.352, 8.143, 8.901], [9.759, 10.638, 8.848], [14.131, 8.834, 7.955], [10.015, 4.99, 11.717], [13.219, 10.268, 9.851], [3.732, 4.217, 3.266], [2.085, 5.243, 12.949], [7.055, 3.881, 5.594], [4.078, 3.995, 8.749], [1.683, 5.53, 6.079], [11.581, 3.306, 3.392], [13.656, 8.99, 5.533], [9.912, 7.46, 11.229], [0.644, 10.43, 3.923]], "Sb": [[6.234, 8.287, 8.194], [8.854, 12.739, 6.007], [7.735, 7.685, 0.079], [6.037, 13.731, 0.08], [10.867, 14.178, 14.093], [5.863, 5.51, 11.545], [2.423, 8.416, 7.348], [7.434, 12.59, 3.484], [1.156, 11.761, 10.279], [2.804, 1.368, 14.089], [8.522, 4.79, 3.527], [0.688, 7.65, 0.798], [8.824, 2.542, 7.103], [3.198, 9.814, 3.993], [12.622, 6.708, 8.623], [0.339, 13.871, 12.971], [13.087, 1.796, 0.005], [11.827, 5.087, 13.756], [8.067, 0.995, 2.597], [14.017, 10.385, 1.335], [13.445, 1.277, 2.899], [6.415, 12.195, 9.665], [13.205, 5.909, 2.454], [4.455, 9.946, 10.776], [11.233, 9.104, 12.959], [12.096, 12.53, 5.771], [4.471, 4.77, 5.961], [8.49, 6.608, 7.743], [0.307, 0.809, 10.344], [2.16, 11.462, 0.077], [3.258, 11.058, 8.42], [1.051, 1.792, 7.194], [9.46, 7.185, 4.894]], "Te": [[4.008, 7.189, 13.508], [7.55, 8.935, 3.695], [5.347, 7.375, 5.601], [7.428, 8.251, 11.523], [2.049, 13.848, 2.032], [10.011, 1.318, 4.705], [13.333, 3.219, 11.196], [1.164, 4.379, 8.474], [1.184, 3.244, 4.697], [7.023, 3.689, 9.535], [12.343, 12.365, 12.393], [0.669, 12.59, 5.435], [13.513, 7.415, 12.449], [10.119, 1.105, 10.445], [4.143, 13.465, 12.247], [2.622, 7.184, 3.17], [3.612, 6.879, 9.411], [7.898, 4.713, 13.359], [1.649, 3.888, 0.943], [7.775, 1.006, 12.78], [8.944, 11.891, 10.989], [12.427, 1.346, 6.983], [3.94, 1.102, 8.186], [11.901, 5.377, 6.192], [8.54, 10.583, 0.016], [3.775, 3.309, 11.689], [4.445, 12.462, 5.368], [10.232, 3.07, 1.053], [6.072, 5.121, 2.09], [11.844, 13.26, 2.372]]}}, "structure_as_vasp_had_left_it": {"cubic_cell_side_angstrom": 14.291, "positions_angstrom": {"As": [[1.759, 9.974, 12.048], [7.617, 0.076, 7.633], [7.693, 10.819, 7.453], [11.937, 11.966, 8.377], [11.459, 10.034, 2.926], [6.258, 1.839, 4.38], [11.381, 9.936, 5.363], [4.189, 10.52, 1.577], [10.357, 7.197, 0.412], [5.236, 1.901, 0.882], [4.19, 1.754, 3.122]], "Ge": [[5.6, 0.34, 6.259], [12.235, 0.028, 9.285], [4.526, 12.848, 2.643], [13.909, 6.618, 4.977], [5.019, 7.649, 1.703], [9.089, 10.698, 2.503], [11.165, 7.6, 2.738], [11.081, 3.552, 9.77], [5.757, 1.261, 10.989], [10.415, 8.18, 8.911], [9.813, 10.651, 8.792], [14.16, 8.877, 7.931], [10.01, 5.043, 11.676], [13.278, 10.346, 9.795], [3.759, 4.224, 3.298], [1.965, 5.126, 12.839], [7.081, 3.871, 5.612], [4.16, 3.892, 8.807], [1.687, 5.594, 6.129], [11.574, 3.398, 3.333], [13.65, 9.017, 5.519], [9.885, 7.519, 11.227], [0.667, 10.471, 3.953]], "Sb": [[6.378, 8.397, 8.174], [8.946, 12.842, 5.869], [7.719, 7.658, 0.081], [6.039, 13.706, 0.137], [10.867, 14.049, 14.06], [5.823, 5.519, 11.586], [2.448, 8.466, 7.348], [7.43, 12.645, 3.402], [1.214, 11.855, 10.198], [2.788, 1.361, 14.162], [8.587, 4.763, 3.555], [0.684, 7.76, 0.819], [8.801, 2.575, 7.216], [3.225, 9.819, 3.968], [12.679, 6.727, 8.65], [0.404, 13.875, 12.965], [13.046, 1.713, 0.0], [11.861, 5.155, 13.683], [8.113, 1.059, 2.535], [14.009, 10.494, 1.383], [13.41, 1.317, 2.969], [6.523, 12.223, 9.469], [13.241, 5.941, 2.445], [4.153, 9.623, 11.028], [11.181, 9.147, 13.012], [12.173, 12.574, 5.742], [4.504, 4.747, 5.986], [8.554, 6.647, 7.754], [0.379, 0.798, 10.343], [2.154, 11.497, 0.057], [3.461, 11.009, 8.558], [1.024, 1.852, 7.151], [9.47, 7.193, 4.908]], "Te": [[3.913, 7.033, 13.512], [7.517, 8.921, 3.659], [5.347, 7.379, 5.65], [7.373, 8.271, 11.511], [1.962, 13.868, 2.07], [9.982, 1.383, 4.744], [13.319, 3.178, 11.315], [1.099, 4.384, 8.501], [1.162, 3.321, 4.66], [6.969, 3.566, 9.58], [12.429, 12.315, 12.385], [0.755, 12.585, 5.544], [13.498, 7.405, 12.479], [10.142, 1.09, 10.465], [4.177, 13.318, 12.302], [2.635, 7.182, 3.177], [3.504, 7.025, 9.551], [7.917, 4.715, 13.353], [1.525, 3.843, 0.884], [7.768, 0.973, 12.806], [8.982, 11.92, 10.921], [12.421, 1.363, 6.972], [3.944, 1.148, 8.152], [11.896, 5.418, 6.213], [8.52, 10.54, 14.247], [3.78, 3.232, 11.702], [4.478, 12.402, 5.427], [10.286, 3.041, 1.002], [6.118, 5.129, 2.114], [11.765, 13.319, 2.418]]}}, "notes_on_the_results": {"why_null": "Values of youngs_modulus_gpa, bulk_modulus_gpa and shear_modulus_gpa that aren't known to be sound are left out."}, "run_times": ["melt and quench on a learned NEP in LAMMPS, and an anneal on PET-MAD-S 1.6, 6 runs (97 to 103 atoms): 742 to 924 s each on 4 vCPUs (AMD EPYC, Intel Xeon).", "r²SCAN+rVV10 relaxation in our DFT code, 6 runs (97 to 103 atoms): 62 to 294 s each on 8 vCPUs (AMD EPYC, Intel Xeon).", "r²SCAN optical spectrum and HSE06 levels in our DFT code, 6 runs (97 to 103 atoms): 125 to 312 s each on 16 vCPUs (AMD EPYC, Intel Xeon)."]}